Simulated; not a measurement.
{"fragment": "NH3", "formula": "H3N", "face": "ZrSi₂(021)", "about": "Part of a network of reactions for the thermal atomic layer deposition of ZrSi2 on itself. The slab was cut from the crystal at rev-vdW-DF2's lattice (a = 3.698, b = 14.789, c = 3.674 Å), and is 8.9 Å thick, with its lowest 56% of atoms held and Si outermost. In rev-vdW-DF2 it had the lowest surface energy, by only 2.8%, of 36 endings of 9 low-index faces that aren't polar, each in its smallest cell, at chemical potentials midway between those of the film's equilibria with its two neighbouring solids. In rev-vdW-DF2's tests of this slab with Cl, CO and an adatom, a finer k-mesh than the energies' moved an energy of adsorption by up to 0.02 eV (1.3%), a wider cell (where the site was the same) by 0.03 eV (2.3%), and more held layers by 0.10 eV (7.1%), where the percentages are of those energies' mean size. By rev-vdW-DF2's static energies this ending would take up more Si even at the film's Si-poor limit, so a lone fragment here binds to a face that would probably be partly covered.", "method": "Plane-wave PAW DFT. rev-vdW-DF2 made the structures and vibrations, from starts that learned potentials proposed, and r²SCAN+rVV10, optB88-vdW and RPBE are single points on those structures. optB88-vdW is close kin to rev-vdW-DF2, so their agreement shows little, and RPBE has no dispersion, so it binds large fragments too weakly. A star marks what is adsorbed. Each fragment is alone in its cell on a clean face, where a film that grows is crowded and rough. Energies are electronic, with no zero-point energy unless they say so. The slab is Zr18Si36, with its lowest 30 atoms held, in a cell of 0.92 nm² by 25 Å, with a dipole correction. Its k-mesh is 2×2 shifted for structures and 3×3 for energies, which are extrapolated from a Gaussian smearing of 0.2 eV. Each energy had a search for lower electronic states. rev-vdW-DF2's also tested for a magnet, and the other methods have spin only where it found one. Free molecules and solids were relaxed in rev-vdW-DF2 too, in cells and meshes of their own, and each method has one cutoff for them and the slab. Atoms count as bonded within 1.22 times the sum of their covalent radii plus 0.1 Å, and hollows of different stacking aren't told apart. Wavenumbers are with the slab held still, so by the reduced mass the stretch of a bond to one of its atoms is too low, by up to about half where that atom is much the lighter.", "search": "The learned potential PET-MAD relaxed 32 starts, which were made by docking it at random sites. It then tried 16 changes to the lowest. Another learned potential relaxed 96 more starts. DFT relaxed 4 of the proposed structures.", "known_errors": ["Against 9 binding energies of H, O and small molecules on Ru, Rh and Ir, derived from measurements, the mean absolute error was 0.33 eV (29% of the mean size) in rev-vdW-DF2, 0.49 (43%) in r²SCAN+rVV10, 0.33 (29%) in optB88-vdW and 0.29 (25%) in RPBE. In rev-vdW-DF2, all of them were too strong. RPBE's error is mostly that of NH₃ and two alkanes, which it binds too weakly or not at all. In rev-vdW-DF2, 7 differences between them of over 0.2 eV (0.61 on average) were 25% off, and 100% had the right sign. So rev-vdW-DF2 missed our pass mark (0.2 eV and 25%, with differences under 50% off and 85% right in sign). Trends between faces are barely tested. No measured case had a halogen, a precursor or a large ligand, or was on Mo or a compound.", "A random 75 early fragments were searched again, about three times as hard and from another seed. In rev-vdW-DF2 that found a state over 0.1 eV lower (3% of a mean formation energy) in 6 of them, by at most 0.8 eV. The larger ones among them had had about 50 to 65 starts on PET-MAD, where later ones have 112."], "adsorption_energy_eV": {"reaction": "NH3(g) → NH3*", "rev-vdW-DF2": -0.96, "r²SCAN+rVV10": -1.02, "optB88-vdW": -0.96, "RPBE": -0.51, "range": "0.51 eV, 59% of their mean size (0.06 eV without RPBE)", "signs": "agree"}, "desorption": {"about": "Whole, by detailed balance with an ideal gas, assuming that every collision sticks with no barrier, on 15 sites a nm². It may react sooner. The adsorbate's atoms vibrate harmonically on a rigid slab, with imaginary modes and those under 50 cm⁻¹ raised to that, which understates the entropy of what is loosely bound.", "°C": [200, 300, 400], "rev-vdW-DF2_zero_point_change_on_adsorbing_eV": 0.11, "free_energy_of_adsorption_at_10_Pa_eV": {"rev-vdW-DF2": [0.22, 0.45, 0.68], "r²SCAN+rVV10": [0.16, 0.39, 0.61], "optB88-vdW": [0.22, 0.45, 0.67], "RPBE": [0.67, 0.9, 1.13]}, "log10_rate_constant_per_s": {"rev-vdW-DF2": [6.7, 8.2, 9.3], "r²SCAN+rVV10": [6.0, 7.6, 8.8], "optB88-vdW": [6.6, 8.2, 9.3], "RPBE": [11.4, 12.2, 12.6], "range": [5.4, 4.6, 3.8], "range_without_RPBE": [0.7, 0.6, 0.5]}}, "in_rev-vdW-DF2": {"bonded": "N to 1 Zr", "bonds_to_the_slab_Å": {"N1–Zr(s)": [2.43]}, "own_bonds_Å": {"N1–H2": 1.03, "N1–H3": 1.03, "N1–H4": 1.03}, "bader_charge_e": 0.02, "bader_charges_e": {"N1": -1.09, "H2": 0.37, "H3": 0.37, "H4": 0.37}, "work_function_eV": {"clean": 4.95, "with_it": 4.16}, "d_band_centre_of_the_bonded_atoms_when_clean_eV": 1.3, "largest_move_of_a_slab_atom_Å": 0.17, "wavenumbers_cm-1": "102 158 228 286 553 565 1168 1574 1580 3305 3422 3429", "poses_and_their_eV_above_it_on_the_structures_mesh": [["N to 1 Zr", 0.0], ["N to 1 Zr", 0.11], ["N to 1 Si", 0.29]], "structure_Å": "N1 0.00 0.00 1.52; H2 0.91 0.38 1.81; H3 -0.02 -0.99 1.80; H4 -0.73 0.49 2.05; Zr(s) -0.26 0.18 -0.89"}, "run_times": ["a search for a fragment's poses with the learned potential PET-MAD (58 atoms): 94 s on 16 vCPUs (Intel Xeon).", "relaxations with a learned potential, and not DFT (58 atoms): 8 s on one shared H100.", "rev-vdW-DF2 relaxation of a slab, 5 runs (54 to 58 atoms): 18 to 129 s each on 16 vCPUs (AMD EPYC, Intel Xeon).", "rev-vdW-DF2 single point on a slab, with a search for lower electronic states, 3 runs (54 to 58 atoms): 11 to 129 s each on 16 vCPUs (AMD EPYC).", "r²SCAN+rVV10 single point on a slab, with a search for lower electronic states, 2 runs (54 to 58 atoms): 105 to 188 s each on 16 vCPUs (Intel Xeon).", "optB88-vdW single point on a slab, with a search for lower electronic states, 2 runs (54 to 58 atoms): 45 to 50 s each on 16 vCPUs (Intel Xeon).", "RPBE single point on a slab, with a search for lower electronic states, 2 runs (54 to 58 atoms): 16 to 28 s each on 16 vCPUs (AMD EPYC, Intel Xeon).", "rev-vdW-DF2 force constants of an adsorbate by finite differences in the DFT code (58 atoms): 255 s on 16 vCPUs (AMD EPYC)."]}